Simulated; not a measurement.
{"formula": "Tm4Ir7Ge6", "space_group": "Im-3m", "property": "relaxed structure and formation energy", "method": {"name": "r²SCAN", "program": "our DFT code", "known_error": "On compounds of trivalent lanthanides with 4f in the core in our tests, it missed measured volumes by 1.5% and five formation enthalpies by 0.1 eV per atom on average. Its competing phases and elements may have used any of our builds. Put on one zero, their energies agreed within 0.13 meV per atom in nine of ten, but about one magnetic run in fifty ended in another state."}, "notes": ["A learned potential took the relaxation's first steps, and DFT finished it. No distortion of lower symmetry was looked for, except any that an order of spins or orbitals brings, so the crystal may be unstable against one.", "The values with spin–orbit coupling rest on a further run, with no atom moved. All the others leave it out. The coupling's change in the states at the Fermi level is from a coarse mesh of k-points, which in our tests left it up to 0.06 per eV per atom off.", "The hull is built from a list of measured and predicted phases of these elements, in the same method. Most of those were relaxed by a learned potential and then loosely by DFT, which in a few left the potential's cell as it was.", "The states at the Fermi level are averaged over about 0.1 eV.", "A label such as Ir1 counts that element's sites, in the structure's order.", "The formation energy is relative to hcp Tm (taken without spin, though weak 5d moments would lower that metal by about 25 meV per atom in r²SCAN with 4f frozen), fcc Ir and diamond Ge.", "Our list of phases has no other structure of this formula, so none was compared.", "Tm is calculated as trivalent, with its 4f electrons held in the core, so their moment and levels are left out. Its PAW file is pslibrary's, regenerated with an added f projector that was set by agreement with VASP.", "Holding 4f in the core leaves false steps in formation energy from one lanthanide to the next. The energy above the hull mostly cancels these steps. A frozen 4f shell overstates the lanthanides' contraction.", "Its values with spin–orbit coupling are our DFT code's without it, plus the changes that VASP finds in r²SCAN, since our DFT code can't add it with our PAW files that hold 4f electrons in the core."], "structure": {"cell": {"a": 8.289}, "sites": [["Tm", "8c", 0.25, 0.25, 0.25], ["Ir", "2a", 0, 0, 0], ["Ir", "12d", 0.25, 0, 0.5], ["Ge", "12e", 0.3174, 0, 0]], "relaxed_in": "r²SCAN", "before_relaxation": {"source": "a calculated one from the Materials Project", "space_group": "Im-3m", "cell": {"a": 8.296}, "sites": [["Tm", "8c", 0.25, 0.25, 0.25], ["Ir", "2a", 0, 0, 0], ["Ir", "12d", 0.25, 0, 0.5], ["Ge", "12e", 0.3173, 0, 0]]}}, "values": {"formation_energy_eV_per_atom": -0.987, "energy_above_hull_meV_per_atom": 0, "band_gap_eV": 0.0, "states_at_fermi_level_per_eV_per_atom": 0.29, "unenhanced_sommerfeld_coefficient_mJ_per_K2_per_mol_of_atoms": 0.69, "density_g_per_cm3": 14.33, "volume_Å3_per_atom": 16.75, "magnetic_order_without_4f_moments": "none", "formation_energy_with_spin_orbit_eV_per_atom": -0.978, "band_gap_with_spin_orbit_eV": 0.0, "states_at_fermi_level_with_spin_orbit_per_eV_per_atom": 0.32, "dimensions_of_bonding": 3, "is_polar": false, "nearest_neighbours_Å": {"Ir–Ge": 2.57, "Tm–Ir": 2.93}, "neighbours": {"Tm": "6 Ir at 2.93 Å and 6 Ge at 2.98 Å [distorted cuboctahedron]", "Ir1": "6 Ge at 2.63 Å [octahedron]", "Ir2": "4 Ge at 2.57 Å, 4 Ir at 2.93 Å and 4 Tm at 2.93 Å", "Ge": "5 Ir (4 at 2.57 and 1 at 2.63 Å) and 4 Tm at 2.98 Å"}, "shortest_distances_of_other_pairs_Å": {"Ge–Ge": 3.03}, "lowest_mixture_of_other_formulas": [{"formula": "TmIr2Ge2", "space_group": "P4/nmm", "share_of_atoms": 0.735, "formation_energy_eV_per_atom": -0.806, "structure_is_by_analogy": true}, {"formula": "TmIrGe", "space_group": "Pnma", "share_of_atoms": 0.176, "formation_energy_eV_per_atom": -1.06, "structure_is_from": "the Materials Project"}, {"formula": "TmIr2", "space_group": "P6_3/mmc", "share_of_atoms": 0.088, "formation_energy_eV_per_atom": -0.944, "structure_is_from": "OQMD"}], "energy_above_that_mixture_meV_per_atom": -124}, "notes_on_the_results": {"notes": ["The TmIr₂ in the mixture lies 14 meV per atom below a measured form, which is in space group Fd-3m (COD 1523513).", "The relaxed crystal is itself among the listed phases, one from the Materials Project, and the Materials Project or the COD lists a sample in its space group.", "No lower state came from starting with parallel spins."]}, "run_times": {"relaxation_and_ground_state": ["The learned potential PET-OMat, first guess at the structure, which DFT may not use (17 atoms): 10 s on 4 vCPUs (AMD EPYC).", "Our DFT code, r²SCAN single point, 5 runs (17 atoms): from 10 s (5×5×5 k-mesh, light settings) to 19 s (7×7×7 k-mesh) on 4 vCPUs (AMD EPYC), summing to 79 s.", "Our DFT code, r²SCAN relaxation (17 atoms, 6×6×6 k-mesh, 5 steps): 13 s on 16 vCPUs (AMD EPYC).", "Our DFT code, r²SCAN single point with band energies (17 atoms, 6×6×6 k-mesh, bands at 47 k-points): 13 s on 16 vCPUs (AMD EPYC)."]}}